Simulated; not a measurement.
{"stack_from_the_bottom_up": "Al-terminated CuAl2(110) | about 28 O atoms per nm² | Al2-terminated CuAl2(110)", "subject": "The electrical resistance and the adhesion of a join that holds foreign atoms, such as an etch, a precursor or the air leaves, as at the floor of a via in a chip's wiring.", "series": ["Conductors on both sides of about 28 O atoms per nm² (what changes is the conductor)", "O between two crystals of Al-terminated CuAl2(110) (what changes is its amount)"], "method": {"structure": "Plane-wave PAW r²SCAN in our DFT code, at 0 K, with a smooth cutoff centred on 540 eV and no spin–orbit coupling. The slab has 128 atoms and 61 Å², with vacuum beyond it and a dipole correction. Its crystals share one plane lattice, at which each bulk was relaxed along the normal. Each lead's outer planes keep that bulk's spacing, and the upper ones move as one block. The rest was relaxed with 12 k-points in the plane and 0.2 eV of Gaussian smearing, without spin.", "search": "The learned potentials PET-MAD-XS and PET-MAD proposed forms, in 3,195 relaxations and short anneals. Those varied each crystal's translation and twin, the foreign atoms' places, those of a compound's unlike atoms, and the number of each lead's atoms at its face (by whole formula units), which come from or go to its bulk. The first, independent searches ended 0.30, 0.54, 0.80 and 0.94 J/m² over PET-MAD's lowest, and others went on from their forms, so a lower one may well exist. r²SCAN relaxed 12 forms, and the lowest that kept both leads' crystals whole is given. The faces, their orientation and the repeat were chosen, and the foreign atoms were kept at the join and from forming a gas's molecules, so their loss wasn't tried.", "resistance": "Landauer transmission at zero bias between two semi-infinite perfect crystals, from plane-wave PAW DFT in our DFT code, in r²SCAN, PBEsol and LAK (the meta-GGA of Lebeda, Aschebrock and Kümmel), all on one structure. The junction's potential comes from a slab of 215 atoms, with about 15 Å or more of each crystal, k-points that span 38 Å or more, a Gaussian smearing of 0.1 eV and no search for lower electronic states. Each crystal's potential comes from a bulk run of its own. The plane waves fade out smoothly around 540 eV in r²SCAN, 510 eV in PBEsol and 570 eV in LAK. The conductance per area, G, is averaged over the electrons' energies at 300 K, with the atoms at rest, and is summed over 741 inequivalent k-points in r²SCAN, which the program refined. With G₁ and G₂ the perfect crystals' ballistic conductances, the specific resistance is 1/G − (1/G₁ + 1/G₂)/2, a formula that takes the arriving electrons' directions to be randomised. 1 fΩ m² is 10⁻¹⁵ Ω m².", "adhesion": "The work of separation is the least that was found for a cut at the join, with the foreign atoms free to take any place on either face, so a fast crack may need more. The leads' atoms only relax after each such move, though that can rebuild a face. None comes from or goes to the bulk on parting, so the faces keep any vacancies of the join. The potentials relaxed 817 partings, and r²SCAN their best 4. Those came from two independent searches, whose works differed by 0.06 J/m² (2.9%). They tried other places for the foreign atoms only in cuts that ran among them or within about a plane of the nearest, though then from any depth, and only relaxed the other cuts. Each half keeps the stack's plane lattice, and was shaken and relaxed by r²SCAN, with no other search for reconstructions. The energies are single points with 28 k-points and 0.15 eV of smearing, extrapolated to none, each with a search for lower electronic states, which tries other magnetic orders in r²SCAN only. PBEsol and RPBE use r²SCAN's structures, scaled evenly to their own mean volume of the two leads."}, "checks_and_errors": {"resistance": "This method missed its lab check. On sharp joins of 27 pairs of elemental metals, the main method differed from the resistances measured in cold, mostly sputtered multilayers by a factor of 1.8 on average, with 16 too high, and several off by over threefold. A magnet counted by a quarter of the sum of its two spins' resistances. Without the 4 pairs that mix most in those samples the mean factor was 1.6. Where two pairs' measurements differ by over 75%, it ordered them rightly 83% of the time. Through a layer of h-BN it was many orders of magnitude under the one measurement, whose transferred sheet may not have been in clean contact. We found no usable measurement for a conducting liner, a residue or a compound's join. As a second code, SIESTA with TBtrans repeated 88 of our smaller junctions in PBEsol, on the same structures and by the same formula. Of those, 53 had a liner or residue, and 81 were drawn at random. It gave no result on 2 more. It hadn't finished 2 more. Our DFT code's whole resistance differed from SIESTA's by a median 1.9%, and by at most 17%.", "adhesion": "Works of adhesion missed our lab check, on 12 similar pairs, nearly all with Cu. Clean cells at 0 K differed from the measurements, most of which were made hot, by 99% of their size on average (10 too high).", "our_tests_of_these_stacks": "In 12 stacks, longer leads with refined k-points moved the resistance by under 4%, but by 9% through graphene. In eight, denser k-points moved the work by under 1%. The structure is far less sure. Nearly tied forms have differed twofold in resistance. In ten such joins a repeat of 1.6 to 2 times the area, with nearly the same amount, changed the resistance by a median 11% and by up to 33%. It changed the work by a median 11% and by up to 43%, except that the weakest join's doubled. Those changes include any misses of the searches. In 12 drawn at random, a search of twice the effort from another seed ended over 0.01 J/m² lower twice and higher twice, by up to 0.09 J/m² (about 4% of a typical work). ", "limits": "A join with foreign atoms is in the lowest form that was found with the conductors' faces free to rearrange, and not as a process would leave it. Leads of one conductor are aligned or twinned, so their clean join has no ordinary grain boundary and little or no resistance, whereas two conductors' has its own. The repeat is too small for wide islands. Semilocal functionals can make an oxide or a halide conduct too well."}, "layers_in_r²SCAN": {"lower CuAl2": {"crystal": "θ phase", "surface_cells": 3, "principal_strains_in_the_plane_percent": [0.0, 0.0], "strain_along_the_normal_percent": 0.0}, "O": {"atoms": {"O": 17}, "atoms_per_nm2": 27.8, "range_of_their_heights_A": 3.51}, "upper CuAl2": {"crystal": "θ phase", "surface_cells": 3, "principal_strains_in_the_plane_percent": [0.0, 0.0], "strain_along_the_normal_percent": 0.0, "least_angle_between_its_closest_rows_and_those_of_the_crystal_below_deg": 0}, "the_conductor's_atoms_at_the_join_beyond_two_perfect_faces": 9}, "resistance": {"by_method": {"r²SCAN": {"specific_resistance_fOhm_m2": 365, "conductance_per_fOhm_m2": 0.00273, "perfect_crystal's_ballistic_conductance_per_fOhm_m2": 0.893, "percent_of_channels_reflected": 99.7, "program's_estimate_of_the_k_sum's_error_in_the_conductance_percent": 1.0}, "PBEsol": {"specific_resistance_fOhm_m2": 208, "conductance_per_fOhm_m2": 0.004785, "perfect_crystal's_ballistic_conductance_per_fOhm_m2": 0.919, "percent_of_channels_reflected": 99.5, "program's_estimate_of_the_k_sum's_error_in_the_conductance_percent": 1.0}, "LAK": {"specific_resistance_fOhm_m2": 434, "conductance_per_fOhm_m2": 0.002299, "perfect_crystal's_ballistic_conductance_per_fOhm_m2": 0.878, "percent_of_channels_reflected": 99.7, "program's_estimate_of_the_k_sum's_error_in_the_conductance_percent": 1.0}}, "range_across_methods_as_percent_of_their_mean": 67.3, "what_it_adds_to_a_via_of_10_by_10_nm_in_r²SCAN_ohm": 3650}, "adhesion": {"the weakest cut": {"work_of_separation_J_m2": {"r²SCAN": 1.92, "PBEsol": 1.93, "RPBE": 1.38}, "O_atoms_on_each_half": {"lower": 17, "upper": 0}, "outer_layers_of_each_relaxed_half_ending_at_its_face": {"lower": "8 O + 6 Al (over 1.4 Å) / 9 Al + 9 O (over 2.3 Å)", "upper": "3 Al / 6 Al / 3 Al / 6 Cu + 3 Al"}, "work_functions_of_the_parted_faces_in_r²SCAN_eV": {"lower half": 4.65, "upper half": 4.38}}}, "the_last_work_in_two_codes_by_r²SCAN_on_the_relaxation's_k_points_J_m2": {"VASP": 1.91, "our DFT code": 1.91}, "other_low_forms": [{"r²SCAN_energy_over_the_given_form_J_m2": 0.014, "r²SCAN_specific_resistance_fOhm_m2": 360, "doubts": ["Some of these results are doubtful; see the notes after them."], "notes_on_the_results": {"doubts": ["In r²SCAN: a crystal's potential in the slab strays from its bulk's by over 0.15 eV somewhere, so the slab may be too short.", "In r²SCAN: under 1% of the channels pass, so this is tunnelling, for which the method gives only trends and orders of magnitude."]}}, {"r²SCAN_energy_over_the_given_form_J_m2": 0.026, "r²SCAN_specific_resistance_fOhm_m2": 352, "doubts": ["Some of these results are doubtful; see the notes after them."], "notes_on_the_results": {"doubts": ["In r²SCAN: a crystal's potential in the slab strays from its bulk's by over 0.15 eV somewhere, so the slab may be too short.", "In r²SCAN: under 1% of the channels pass, so this is tunnelling, for which the method gives only trends and orders of magnitude."]}}], "with_copper_for_comparison": {"Cu(111) | about 28 O atoms per nm² | Cu(111)": {"specific_resistance_fOhm_m2": {"r²SCAN": 71.8, "PBEsol": 53.6, "LAK": 84.1}, "work_of_separation_J_m2": {"r²SCAN": 1.22, "PBEsol": 1.03, "RPBE": 0.43}, "notes": ["On parting, 21 Cu of the leads moved by over 1 Å (up to 3.6), and the work includes whatever that rebuilding gains."]}}, "bonds_and_charges_in_r²SCAN": {"O": {"its_atoms": {"O": {"atoms": 17}}, "their_neighbours": {"O-O": {"shortest_A": 2.48}, "O-Al": {"shortest_A": 1.74, "within_2.24_A": {"for_each_atom": 3.1, "mean_A": 1.82}}, "O-Cu": {"shortest_A": 3.11}}, "the_leads'_atoms_within_its_range_of_heights": {"Al": {"atoms": 5}}, "the_leads'_atoms_that_it_touches_beyond_that_range": {"Al": {"atoms": 11}}}, "the leads' deeper relaxed planes": {"lower CuAl2": {"Al": {"atoms": 12}, "Cu": {"atoms": 6}}, "upper CuAl2": {"Al": {"atoms": 14}, "Cu": {"atoms": 6}}}}, "notes": ["From the bottom up, the repeat's layers of atoms around the O are 9 Cu + 3 Al (over 1.0 Å) / 8 O + 6 Al (over 1.3 Å) / 9 Al + 9 O (over 2.3 Å) / 1 Al / 6 Cu + 2 Al / 3 Al, with 2.8, 2.9, 2.4, 0.7 and 0.9 Å between their mean heights. One plane there is crossed by no bond of under 2.94 Å between the leads' atoms.", "On parting, 1 Al of the leads moved by over 1 Å (up to 1.5), and the work includes whatever that rebuilding gains.", "In r²SCAN, PBEsol and LAK: a crystal's potential in the slab strays from its bulk's by over 0.15 eV somewhere, so the slab may be too short.", "In r²SCAN, PBEsol and LAK: under 1% of the channels pass, so this is tunnelling, for which the method gives only trends and orders of magnitude.", "r²SCAN found moments of up to 0.3 μB in the lower half, counting the slab's far faces. The other methods' single points lost them, so those moments may be an artefact of r²SCAN."], "structure": {"about": "The relaxed slab. Its first 21 atoms and its next 27 are perfect crystal, which the lower and the upper lead continue.", "cell_A": [[8.3567, 0.0, 0.0], [-4.0469, 7.3115, 0.0], [0.0, 0.0, 43.0]], "atoms_A": [["Al", 5.603, 0.054, 10.744], ["Al", -2.666, 4.929, 10.744], ["Al", 1.469, 2.492, 10.744], ["Al", 2.85, 0.109, 9.392], ["Al", 2.937, 4.983, 9.392], ["Al", -1.285, 2.546, 9.392], ["Al", 4.222, 2.437, 9.392], ["Al", 0.0, 0.0, 9.392], ["Al", 0.088, 4.874, 9.392], ["Al", 1.469, 2.492, 8.041], ["Al", 5.603, 0.054, 8.041], ["Al", -2.666, 4.929, 8.041], ["Cu", 1.425, 0.054, 7.27], ["Cu", 1.512, 4.929, 7.27], ["Cu", 5.647, 2.492, 7.27], ["Cu", -0.555, 6.147, 7.27], ["Cu", 3.58, 3.71, 7.27], ["Cu", -0.642, 1.273, 7.27], ["Al", 3.536, 1.273, 6.5], ["Al", 3.624, 6.147, 6.5], ["Al", -0.599, 3.71, 6.5], ["Cu", 2.862, 0.885, 28.694], ["Cu", 2.95, 5.76, 28.694], ["Cu", -1.272, 3.322, 28.694], ["Cu", 0.795, 2.104, 28.694], ["Cu", 0.883, 6.978, 28.694], ["Cu", 5.017, 4.541, 28.694], ["Al", 0.839, 4.541, 29.464], ["Al", 4.974, 2.104, 29.464], ["Al", -3.296, 6.978, 29.464], ["Al", 3.593, 4.487, 30.816], ["Al", -0.63, 2.049, 30.816], ["Al", -0.542, 6.924, 30.816], ["Al", 2.22, 2.158, 30.816], ["Al", 2.308, 7.032, 30.816], ["Al", -1.915, 4.595, 30.816], ["Al", 4.974, 2.104, 32.167], ["Al", -3.296, 6.978, 32.167], ["Al", 0.839, 4.541, 32.167], ["Cu", 0.883, 6.978, 32.937], ["Cu", 5.017, 4.541, 32.937], ["Cu", 0.795, 2.104, 32.937], ["Cu", 2.862, 0.885, 32.937], ["Cu", 2.95, 5.76, 32.937], ["Cu", -1.272, 3.322, 32.937], ["Al", 2.906, 3.322, 33.708], ["Al", 7.041, 0.885, 33.708], ["Al", -1.228, 5.76, 33.708], ["Al", -1.617, 5.522, 17.799], ["Al", 2.586, 4.387, 17.968], ["Al", 4.13, 7.116, 17.944], ["Cu", 1.531, 4.941, 15.709], ["Cu", 5.631, 2.477, 15.498], ["Cu", 1.388, 0.018, 15.855], ["Cu", 1.437, 2.525, 15.947], ["Cu", -0.65, 1.276, 15.903], ["Cu", 5.566, 0.088, 15.538], ["Al", 3.634, 6.158, 14.966], ["Al", -0.555, 3.685, 14.973], ["Al", 3.426, 1.292, 15.067], ["Al", 0.854, 6.129, 13.543], ["Al", 4.961, 3.781, 13.52], ["Al", 0.77, 1.284, 13.666], ["Al", 6.37, 1.232, 13.533], ["Al", -1.952, 6.181, 13.575], ["Al", 2.175, 3.647, 13.608], ["Al", 3.508, 1.282, 12.253], ["Al", 3.633, 6.145, 12.218], ["Al", -0.585, 3.704, 12.216], ["Cu", -0.556, 6.152, 11.475], ["Cu", 3.57, 3.699, 11.473], ["Cu", -0.626, 1.278, 11.486], ["Cu", 1.515, 4.921, 11.48], ["Cu", 5.645, 2.485, 11.477], ["Cu", 1.424, 0.063, 11.484], ["Al", -1.701, 3.782, 22.147], ["Al", 3.704, 3.969, 22.428], ["Al", -0.38, 1.21, 20.821], ["Al", 4.968, 1.527, 20.507], ["Al", 2.381, 1.315, 22.277], ["Al", 2.245, 6.318, 22.034], ["Al", 0.818, 4.536, 24.219], ["Al", 4.994, 2.075, 24.215], ["Al", -3.337, 7.048, 23.676], ["Cu", 0.825, 2.104, 24.615], ["Cu", 0.895, 6.967, 24.47], ["Cu", 5.046, 4.566, 24.36], ["Cu", -1.252, 3.313, 24.46], ["Cu", 2.858, 0.882, 24.524], ["Cu", 2.954, 5.748, 24.291], ["Al", -1.311, 5.811, 25.219], ["Al", 2.916, 3.345, 25.367], ["Al", 7.119, 0.827, 25.232], ["Al", 1.572, 5.751, 26.601], ["Al", 5.668, 3.311, 26.596], ["Al", 1.431, 0.772, 26.635], ["Al", 0.13, 3.404, 26.652], ["Al", 4.284, 0.94, 26.629], ["Al", 4.343, 5.761, 26.558], ["Al", 2.912, 3.334, 27.989], ["Al", 7.047, 0.875, 27.93], ["Al", -1.238, 5.763, 27.932], ["Al", 1.102, 3.79, 20.701], ["O", 5.127, 1.354, 18.758], ["O", 0.868, 5.475, 21.188], ["O", -1.582, 3.734, 18.355], ["Al", 4.901, 4.887, 20.092], ["Al", 1.054, 7.044, 17.856], ["O", 6.354, 0.606, 21.191], ["Cu", -0.537, 6.154, 15.698], ["O", 2.356, 2.999, 21.654], ["O", 4.055, 3.825, 18.874], ["O", -0.291, 6.257, 18.798], ["Al", 5.196, 2.913, 17.788], ["O", 5.094, 3.165, 21.227], ["O", 0.828, 0.478, 21.868], ["O", -0.165, 1.239, 19.073], ["O", 3.573, 5.344, 21.212], ["O", 3.532, 0.632, 21.043], ["O", -0.399, 2.95, 21.155], ["O", -1.897, 5.231, 21.056], ["Cu", 3.594, 3.703, 15.778], ["O", 2.594, 6.191, 18.378], ["O", 1.238, 3.642, 18.954], ["Al", -0.591, 6.257, 20.528], ["Cu", -2.644, 4.91, 15.611], ["Al", -0.071, 2.738, 18.004], ["O", -3.012, 6.101, 18.827]]}, "run_times": ["r²SCAN relaxation of a bulk crystal, in our DFT code (6 atoms): 23 s on 16 vCPUs (AMD EPYC).", "r²SCAN relaxation of the bulk crystals on their common plane lattice, in our DFT code (6 atoms): 23 s on 16 vCPUs (AMD EPYC).", "search for the stack's forms with the learned potentials PET-MAD-XS and PET-MAD, 10 runs (128 to 134 atoms): 1,294 to 8,889 s each on 16 vCPUs (AMD EPYC, Intel Xeon).", "r²SCAN relaxation of the stack, in our DFT code, 12 runs (128 to 131 atoms): 14 to 29 s each on one H200.", "r²SCAN single point of a strained bulk crystal, in our DFT code (6 atoms): 49 s on 16 vCPUs (AMD EPYC).", "r²SCAN single point, in our DFT code, 5 runs (48 to 128 atoms): 25 to 62 s each on one H200.", "search for the weakest cut with the learned potentials PET-MAD-XS and PET-MAD, 2 runs (128 atoms): 424 to 481 s each on 16 vCPUs (Intel Xeon).", "r²SCAN relaxation of one of the parted halves, in our DFT code, 8 runs (48 to 80 atoms): 9 to 17 s each on one H200.", "PBEsol relaxation of a bulk crystal, in our DFT code (6 atoms): 22 s on 16 vCPUs (AMD EPYC).", "PBEsol single point, in our DFT code, 3 runs (48 to 128 atoms): 16 to 32 s each on one H200.", "RPBE relaxation of a bulk crystal, in our DFT code (6 atoms): 25 s on 16 vCPUs (AMD EPYC).", "RPBE single point, in our DFT code, 3 runs (48 to 128 atoms): 20 to 32 s each on one H200.", "r²SCAN transmission in our DFT code, 6 runs (215 atoms): 72 to 251 s each on one H200.", "PBEsol transmission in our DFT code, 2 runs (215 atoms): 69 to 202 s each on one H200.", "LAK transmission in our DFT code, 2 runs (215 atoms): 81 to 351 s each on one H200."]}